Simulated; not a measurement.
{"formula": "RbSm3F10", "space_group": "Fm-3m", "property": "orbital make-up of the electronic states", "method": {"name": "r²SCAN, with Löwdin's projections of the states", "program": "our DFT code", "known_error": "In our tests on 61 crystals, our DFT code and VASP agreed within 0.05 eV on a centre and 1 point on a share nine times in ten, but another choice of orbitals often changes a share by 10 to 60% of itself, and typically moves a centre by 0.1 eV, or by 0.3 for an early metal's d and 0.7 for a metal's p."}, "notes": ["Our DFT code projects the states on free atoms' orbitals, made orthogonal by Löwdin's method, and our own script averages over energy, so counts and shares are approximate.", "A shell's centre is the mean energy of the middle 80% of its filled states, over all its element's atoms, and its marks are the means around their 10% and 90% points. Its count includes its share of the bonds, so a formally empty shell has one too.", "What a shell has below the lowest energy that is counted, as in the 2s bands of N, O and F, is left out, so its count can be short.", "Energies are from the valence-band top, and states are counted down to −12 eV, or −17 for Rb 4p. A shell may have gaps between its marks, so its centre is a mean and needn't be a level. Weight in a distant band can pull a mark far out, and the centre too.", "The shares of the highest filled and the lowest empty state are means over any states that are degenerate with them. Those within 0.3 eV can differ, since a flatter band nearby can outweigh that state.", "The rest of the states lies in shells that aren't named, such as most elements' outer s, or in no orbital, as between the atoms. At the lowest empty state it is so large that the named shells are a poor description. Most metals' empty p shells aren't projected on, so their neighbours' counts and shares take in part of that weight.", "The d shell of Sm is wide enough to take in part of the neighbours' states, so its weight in the filled states can be too high.", "These states are calculated without spin–orbit coupling, which would split Rb 4p.", "The remaining notes are on the crystal's structure and ground state.", "Sm is calculated as trivalent, with its 4f electrons held in the core, so their moment and levels are left out. Its PAW file is pslibrary's, regenerated with an added f projector that was set by agreement with VASP.", "Sm's empty 4f level may really lie below the conduction band, and narrow the gap.", "The gap in r²SCAN is usually too narrow, unless a real 4f level lies inside it."], "structure": {"cell": {"a": 11.871}, "sites": [["Rb", "8c", 0.25, 0.25, 0.25], ["Sm", "24e", 0.2604, 0, 0], ["F", "32f", 0.3892, 0.3892, 0.3892], ["F", "48h", 0, 0.1659, 0.1659]], "relaxed_in": "r²SCAN", "starting_structure": "a measured one from the Crystallography Open Database"}, "values": {"filled_shells": {"Rb 4p": {"electrons_per_atom": 6.0, "centre_eV": -6.4, "lower_mark_eV": -6.4, "upper_mark_eV": -6.2}, "Sm 5d": {"electrons_per_atom": 1.0, "centre_eV": -2.03, "lower_mark_eV": -2.7, "upper_mark_eV": -1.0}, "F 2p": {"electrons_per_atom": 5.6, "centre_eV": -1.2, "lower_mark_eV": -2.5, "upper_mark_eV": -0.2}}, "shares_within_0.3_eV_of_the_valence_band_top_percent": {"F 2p": 98, "Sm 5d": 1, "the rest": 1}, "shares_within_0.3_eV_of_the_conduction_band_bottom_percent": {"Sm 5d": 58, "F 2p": 13, "the rest": 29}, "shares_of_the_highest_filled_state_percent": {"F 2p": 99, "the rest": 1}, "shares_of_the_lowest_empty_state_percent": {"Sm 5d": 43, "F 2p": 11, "the rest": 47}}, "ground_state": {"method": "r²SCAN", "program": "our DFT code", "energy_above_hull_meV_per_atom": 0, "magnetic_order_without_4f_moments": "none"}, "notes_on_the_results": {"notes": ["The highest energy at which Rb 4p holds most of the states is −6.37 eV, and the next band begins 3.40 eV above that."]}, "run_times": {"this_property": ["Our DFT code, r²SCAN single point with density of states (28 atoms, 4×4×4 k-mesh, 8×8×8 k-mesh for the density of states): 22 s on 16 vCPUs (AMD EPYC)."]}}